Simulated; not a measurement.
{"formula": "KAgF4", "space_group": "I4/mcm", "property": "surface energy and band edges", "of": {"face": "(0 0 1)", "termination": "half a plane of Ag, with 2 F at 1.34 Å beneath it as cut"}, "method": {"name": "r²SCAN on a slab, with HSE06 for the band edges that are marked so", "program": "dft", "known_error": "In our tests on ten faces, ionisation energies were on average 0.4 eV off in HSE06 and 0.8 in r²SCAN, and up to 1.1 and 1.7 too low (MgO), and seven faces' affinities 0.3 and 0.4 eV off on average, and up to 0.9 and 1.2; the surface energy is untested."}, "notes": ["The band edges are the crystal's own, and leave out the face's states in the gap.", "The cut leaves half of one plane on each side, and a face that ends in a whole plane can have very different values.", "The cut breaks 11.8 Ag–F (1.92 Å) bonds per nm², for the two new faces together.", "The slab is bare and stoichiometric. A learned potential (PET-OMat) chose its cut and starting positions, from which r²SCAN relaxed it, with its middle held. A reconstruction may have been missed.", "The remaining notes are on the crystal's structure and ground state.", "In our tests on oxides and fluorides of Cu or Ag that is beyond divalent, the gap in r²SCAN was typically 45 to 65% narrower than HSE06's, which may itself be too wide."], "caution": "Some of these results are doubtful; see the notes after them.", "structure": {"cell": {"a": 5.821, "c": 11.643}, "sites": [["K", "4a", 0, 0, 0.25], ["Ag", "4d", 0, 0.5, 0], ["F", "16l", 0.1679, 0.6679, 0.1146]], "relaxed_in": "r²SCAN", "starting_structure": "a measured one from the Crystallography Open Database", "slab": {"atoms": 36, "thickness_A": 17.5, "surface_cell": {"a": 5.82, "b": 5.82, "gamma": 90.0}}}, "values": {"surface_energy_J_per_m2": 0.41, "ionisation_energy_eV": 9.46, "electron_affinity_eV": 7.26, "ionisation_energy_hse06_eV": 10.73, "electron_affinity_hse06_eV": 6.86, "gap_at_face_eV": 1.79, "filled_surface_states_above_valence_top_eV": 0.41, "tensile_surface_stress_averaged_over_directions_N_per_m": -1.1, "outer_atoms_move_out_from_slab_middle_A": {"Ag": -1.17}}, "ground_state": {"method": "r²SCAN", "program": "dft", "energy_above_hull_meV_per_atom": 0, "magnetic_order": "none"}, "notes_on_the_results": {"notes": ["Relaxing forms new Ag–F bonds of 1.91 Å in place of severed ones.", "It moves Ag atoms by up to 1.2 Å, so the values are of a face that has rearranged, and may no longer end as it was cut."]}, "run_times": {"this_property": ["The learned potential PET-OMat, first guess at the structure, which DFT may not use (12 atoms): 8 s on 4 vCPUs (AMD EPYC).", "The learned potential PET-OMat, screening and relaxations of candidate slabs, 3 runs (at most 128 atoms): from 1.9 min (1 face) to 13 min (13 faces) on 16 vCPUs (AMD EPYC), summing to 17 min.", "r²SCAN relaxation in a fixed cell, 5 runs (cell with vacuum): from 33 s (36 atoms, 9 k-points, 4 steps) to 65 s (72 atoms, 6 k-points, 8 steps) on 16 vCPUs (Intel Xeon), summing to 3.6 min.", "r²SCAN relaxation in a fixed cell (24 atoms, 9 k-points, cell with vacuum, 7 steps): 44 s on 4 vCPUs (Intel Xeon).", "r²SCAN single point, 4 runs (cell with vacuum): from 20 s (48 atoms, 9 k-points) to 50 s (72 atoms, 8 k-points) on 16 vCPUs (Intel Xeon), summing to 2.2 min.", "r²SCAN single point, 8 runs: from 11 s (12 atoms, 80 k-points) to 75 s (48 atoms, 6 k-points, cell with vacuum) on 4 vCPUs (Intel Xeon), summing to 4.5 min.", "r²SCAN single point with band energies, 3 runs (cell with vacuum): from 28 s (36 atoms, 16 k-points, bands at 17 k-points) to 1.9 min (72 atoms, 8 k-points, bands at 18 k-points) on 16 vCPUs (Intel Xeon), summing to 3.6 min.", "r²SCAN single point with band energies, 2 runs (12 atoms, bands at 1 k-point): 9 s (75 k-points) and 12 s (32 k-points) on 4 vCPUs (Intel Xeon).", "HSE06 single point with band energies (12 atoms, 75 k-points, bands at 4 k-points): 13 s on 16 vCPUs (AMD EPYC).", "HSE06 single point, 3 runs (cell with vacuum): from 27 s (24 atoms, 9 k-points) to 1.8 min (48 atoms, 6 k-points) on 16 vCPUs (Intel Xeon), summing to 4.0 min.", "Together these used 8.7 vCPU-hours.", "These runs were for 3 cuts of its faces together."]}}